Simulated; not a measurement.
{"material": "amorphous W₃₃Ni₂₅P₂₅B₁₇", "nominal_atomic_percent": {"B": 17.0, "Ni": 25.0, "P": 25.0, "W": 33.0}, "how_its_cells_were_made": "The learned potential PET-MAD-S 1.6 cooled 6 melts of about 100 atoms (starting temperature 4100 to 4500 K) at 110 to 120 K/ps, with its pressure corrected to DFT's, to 45% of their starting temperature, and then to 300 K in a few ps. VASP, in r²SCAN at one k-point, without spin, then relaxed each glass's atoms and volume at 0 K. So fast a quench leaves more disorder than a real glass has, and the composition may really crystallise or unmix.", "cells": 5, "density": {"method": "The volume that VASP's r²SCAN gave after the learned potential's quench.", "known_error": "Against 31 measured amorphous metals it was 3% high on average, and its root-mean-square error in a change was 9%.", "g_per_cm3": 11.2}, "resistivity": {"method": "Calculated by the Kubo–Greenwood formula, in r²SCAN without spin, by our plane-wave PAW DFT code, at 500 eV on a shifted 3×3×3 mesh. The formula's delta function is broadened to a half-width of 0.1 eV at 1/e of its height. The cells' conductivities are averaged over the axes and then over the cells. The structure is VASP's relaxed one, with no thermal motion, so the temperature enters only by the Fermi function. Spin–orbit coupling, localisation beyond the cell, and a real sample's impurities, voids and surfaces are left out.", "known_error": "It narrowly missed our bar on 93 measured amorphous metals with under 40% of Mn, Fe and Co. It was about 10% low on average, and the root-mean-square error of the logarithm was 26% (32% among films), against 53% for one constant. By a split made afterwards, the 71 that are based on transition metals give 21% against 28%, with 83% of clearly different pairs in the right order, where our bar is 85%. All ten that measure over 300 µΩ cm came out at 0.4 to 0.7 of that. Only one of the 93 held nitrogen, and none was a boride or phosphide of an early transition metal.", "numerical_tests": "In tests on other cells, a 4×4×4 mesh moved seven resistivities by −2 to +7%. In PBEsol, 200 atoms moved three glasses' by about 1%, and raised a better conductor's by 19%. Our own sum on VASP's matrix elements agreed within 3% in three cells, in r²SCAN and PBEsol.", "cautions": ["Some of these results are doubtful; see the notes after them."], "at_300_k_microohm_cm": 225.0, "its_standard_error_over_the_cells": 7.0, "by_cell_microohm_cm": {"1": 214.0, "2": 239.0, "3": 244.0, "4": 216.0, "5": 214.0}, "at_other_broadenings_microohm_cm": {"0.05 eV": 254.0, "0.2 eV": 211.0, "0.4 eV": 195.0}, "notes_on_the_results": {"cautions": ["In cells 1, 2, 3, 4 and 5, the program found no broadening at which the conductivity is level at 300 K.", "The ten checked alloys that were calculated at over 200 µΩ cm came out at 0.5 to 1.4 of their measured values, and mostly too low."]}}, "thermal_conductivity": {"method": "The electrons' part is from the same Kubo–Greenwood sums, in r²SCAN without spin, by our plane-wave PAW DFT code. The vibrations' part is by the harmonic theory of Allen and Feldman, in r²SCAN without spin, by our plane-wave PAW DFT code. That relaxed the atoms of cells 1 and 2 again, and found the force constants by perturbation theory, at 500 eV and Γ with the levels smeared by 0.2 eV. They were interpolated to 4×4×4 wavevectors, and the theory's delta function was given a standard deviation of 0.68 to 0.69 meV. The structure is frozen at every temperature. Anharmonicity and the long free paths of sound waves are left out.", "known_error": "It failed our check on 17 totals from laboratories, with a root-mean-square error of the logarithm of 44%, against 42% for a guess from one resistivity for all. Without one paper's three Fe–Sn films, whose values are indirect, those are 27 and 39%. By a split made afterwards, the seven non-magnetic ones, all bulk glasses of Zr or Pd, give 9 and 15%, but are too few to judge by. The electrons' part has the resistivity's error. In five non-magnetic glasses the vibrations' part was 0.4 to 0.8 of what the measured total leaves after the Wiedemann–Franz law. Only room temperature was compared.", "total_at_300_k_w_per_m_k": 3.76, "electrons_part_at_300_k_w_per_m_k": 3.32, "their_lorenz_number_v2_per_k2": 2.48e-08, "vibrations_part_at_300_k_w_per_m_k": 0.45, "total_by_temperature_w_per_m_k": {"100 K": 1.44, "150 K": 2.03, "200 K": 2.61, "250 K": 3.18, "300 K": 3.76, "400 K": 4.94, "500 K": 6.15, "600 K": 7.39}}, "thermopower": {"method": "The same Kubo–Greenwood sums, in r²SCAN without spin, by our plane-wave PAW DFT code.", "known_error": "It isn't converged in the mesh or the broadening, and halving or doubling that flipped its sign in about a third of 270 alloys. In three papers' nine glasses, eight of them based on Ca or Ga, its sign was right, and its root-mean-square error was 4 µV/K, against 6 for guessing zero. It didn't follow their changes with composition.", "at_300_k_microvolt_per_k": -1.6, "its_standard_error_over_the_cells": 2.0, "at_other_broadenings_microvolt_per_k": {"0.05 eV": -7.1, "0.2 eV": -0.4}}, "density_of_states": {"method": "Our sums over the same levels, in r²SCAN without spin, by our plane-wave PAW DFT code, each broadened by exp(−x²/s²) with s = 0.15 eV, and counting both spins.", "known_error": "It wasn't checked against measurements. A measured Sommerfeld coefficient is larger than the bare one, by the electrons' coupling to vibrations and spins.", "at_the_fermi_level_per_ev_and_atom": 0.43, "bare_sommerfeld_coefficient_mj_per_k2_and_mole_of_atoms": 1.0, "by_depth_below_the_fermi_level_per_ev_and_atom": {"0.5 eV": 0.57, "1 eV": 0.73, "1.5 eV": 0.95, "2 eV": 1.07, "2.5 eV": 1.07, "3 eV": 1.07, "3.5 eV": 0.93, "4 eV": 0.75, "4.5 eV": 0.66, "5 eV": 0.59, "5.5 eV": 0.54, "6 eV": 0.48, "6.5 eV": 0.39, "7 eV": 0.35, "7.5 eV": 0.32, "8 eV": 0.22}}, "thermodynamics": {"method": "Our harmonic sums over the modes of cells 1 and 2, in r²SCAN without spin, by our plane-wave PAW DFT code, at constant volume and with no part for electrons or spins.", "known_error": "They weren't checked against measurements. They leave out anharmonicity, expansion, the glass transition and the configurational entropy.", "heat_capacity_j_per_g_k": {"100 K": 0.136, "150 K": 0.184, "200 K": 0.215, "250 K": 0.236, "300 K": 0.25, "400 K": 0.266, "500 K": 0.275, "600 K": 0.28}, "vibrational_entropy_at_300_k_j_per_k_and_mole_of_atoms": 26.6, "zero_point_energy_mev_per_atom": 49.5}, "notes_on_the_results": {"remarks": ["One melt gave no relaxation. The relaxation stalled."]}, "run_times": ["r²SCAN ground state and Kubo–Greenwood sums in our DFT code, 5 runs (100 atoms): 149 to 190 s each on 16 vCPUs (AMD EPYC).", "r²SCAN relaxation, perturbation theory and Allen–Feldman sums in our DFT code, 2 runs (100 atoms): 732 to 763 s each on 16 vCPUs (AMD EPYC)."]}